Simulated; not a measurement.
{"formula": "RbEuBi", "space_group": "P4/nmm", "property": "Bader charges", "method": {"name": "r²SCAN+rVV10, with Bader's analysis of the density", "program": "our DFT code", "known_error": "In our tests on over 100 crystals, our DFT code's and VASP's mean charges of an element differed by 0.01 e in the median, and by about 0.3 e at most, in perchlorates, where our DFT code's match a calculation with all the electrons."}, "notes": ["A Bader charge is not an oxidation state: in a salt it's usually smaller, and in an alloy it also counts how the atoms share the space.", "Our own script averages the atoms' charges, and gives any maximum of the density on a bond between two like atoms of a non-metal or metalloid to those atoms.", "The values leave out spin–orbit coupling.", "The remaining notes are on the crystal's structure and ground state.", "r²SCAN can make the volume of a compound of divalent Eu 5% too small.", "r²SCAN puts europium's filled 4f states too high, so the real gap may be much wider than r²SCAN's.", "The ground state's two gaps alone don't show whether spin–orbit coupling has inverted the bands.", "With spin–orbit coupling a gap in r²SCAN+rVV10 is usually too narrow, unless the bands are inverted, so it needn't be nearer the real one than the gap without.", "r²SCAN+rVV10 can choose the wrong magnetic order, or give one to a crystal that really has none."], "caution": "The crystal's structure or ground state is in some doubt; see the notes after the results.", "structure": {"origin_choice": 2, "cell": {"a": 5.545, "c": 8.737}, "sites": [["Rb", "2c", 0.25, 0.25, 0.3675], ["Eu", "2a", 0.75, 0.25, 0], ["Bi", "2c", 0.25, 0.25, 0.7919]], "relaxed_in": "r²SCAN+rVV10", "starting_structure": "a calculated one, made by putting other elements into a structure from the Materials Project or the Crystallography Open Database and relaxing it with the learned potential PET-OMat"}, "values": {"mean_charges_e": {"Rb": 0.72, "Eu": 1.17, "Bi": -1.9}, "mean_basin_volumes_Å3": {"Rb": 35.8, "Eu": 26.8, "Bi": 70.6}}, "ground_state": {"method": "r²SCAN+rVV10", "program": "our DFT code", "energy_above_hull_meV_per_atom": 15, "magnetic_order": "ferromagnetic", "kind_of_order_is_decided_in_this_method": false}, "notes_on_the_results": {"notes": ["The remaining notes are on the crystal's structure and ground state.", "The magnetic order is undecided, since the lowest states are too close to rank with confidence.", "The gap depends on the order: in r²SCAN+rVV10 and on the same k-points, another state, with opposed spins and no net moment, has a gap that is 0.06 eV wider."]}, "run_times": {"this_property": ["Our DFT code, r²SCAN+rVV10 single point with Bader charges (6 atoms, 200 k-points, spin-polarised): 83 s on 4 vCPUs (Intel Xeon)."]}}